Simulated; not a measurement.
{"formula": "C16H24N6O10", "space_group": "P-1", "property": "relaxed structure and formation energy", "method": {"name": "r²SCAN+rVV10", "program": "dft", "known_error": "On molecular and organic crystals with hydrogen in our tests, none with a Hubbard U, it put 14 formation energies 0.1 eV per atom below their measured enthalpies, and made volumes 5% too small, on average. Its competing phases and elements may have used any of our builds. Put on one zero, their energies agreed within 0.13 meV per atom in nine of ten, but about one magnetic run in fifty ended in another state."}, "notes": ["The hull is built from a list of measured and predicted phases of these elements, in the same method. Most of those were relaxed by a learned potential and then loosely by DFT, which in a few left the potential's cell as it was.", "The formation energy leaves out zero-point energy, which matters with so much hydrogen, and in our tests those of compounds rich in N–H bonds lay 0.06 to 0.19 eV per atom below their measured enthalpies.", "The cohesive energy is relative to free atoms, and not to free molecules.", "An organic compound can lie far above the hull and still keep, since its bonds change only over high barriers.", "The groups are judged by their atoms' distances, and leave out bonds to metals.", "A label such as C1 counts that element's sites, in the structure's order.", "The formation energy is relative to graphite, H₂ molecules, O₂ molecules and N₂ molecules.", "Our list of phases has no other structure of this formula, so none was compared."], "caution": "Some of these results are doubtful; see the notes after them.", "structure": {"cell": {"a": 6.383, "b": 7.017, "c": 10.996, "alpha": 77.94, "beta": 77.53, "gamma": 89.76}, "sites": [["C", "2i", 0.0202, 0.4437, 0.0629], ["C", "2i", 0.1881, 0.282, 0.571], ["C", "2i", 0.2012, 0.4781, 0.5761], ["C", "2i", 0.2499, 0.216, 0.4595], ["C", "2i", 0.282, 0.6084, 0.4631], ["C", "2i", 0.3317, 0.3494, 0.3444], ["C", "2i", 0.3492, 0.5502, 0.3472], ["C", "2i", 0.4469, 0.7027, 0.2318], ["H", "2i", -0.0353, 0.1715, 0.0288], ["H", "2i", 0.1271, 0.5733, 0.863], ["H", "2i", 0.1445, 0.5168, 0.093], ["H", "2i", 0.1166, 0.1699, 0.1338], ["H", "2i", 0.1484, 0.525, 0.6648], ["H", "2i", 0.2299, 0.2534, 0.9799], ["H", "2i", 0.2344, 0.0625, 0.46], ["H", "2i", 0.2993, 0.7618, 0.4626], ["H", "2i", 0.3811, 0.829, 0.0199], ["H", "2i", 0.3836, 0.9864, 0.8932], ["H", "2i", 0.415, 0.1364, 0.2451], ["H", "2i", 0.4746, 0.3763, 0.1592], ["O", "2i", 0.046, 0.1987, 0.7874], ["O", "2i", 0.0849, 0.967, 0.6831], ["O", "2i", 0.2894, 0.9075, 0.9704], ["O", "2i", 0.465, 0.8749, 0.2456], ["O", "2i", 0.49, 0.3478, 0.8748], ["N", "2i", 0.1016, 0.14, 0.6881], ["N", "2i", 0.0895, 0.2467, 0.0491], ["N", "2i", 0.3882, 0.2807, 0.2354]], "relaxed_in": "r²SCAN+rVV10", "before_relaxation": {"source": "a measured one from the Crystallography Open Database", "space_group": "P-1", "cell": {"a": 6.647, "b": 7.075, "c": 11.232, "alpha": 76.69, "beta": 77.66, "gamma": 89.53}, "sites": [["C", "2i", 0.0253, 0.4451, 0.0611], ["C", "2i", 0.1885, 0.2866, 0.5669], ["C", "2i", 0.205, 0.4808, 0.5678], ["C", "2i", 0.2481, 0.2171, 0.4608], ["C", "2i", 0.2883, 0.6077, 0.4548], ["C", "2i", 0.3333, 0.3466, 0.3455], ["C", "2i", 0.3543, 0.546, 0.3437], ["C", "2i", 0.4543, 0.6965, 0.2271], ["H", "2i", 0.002, 0.182, 0.0334], ["H", "2i", 0.097, 0.5708, 0.872], ["H", "2i", 0.1297, 0.5184, 0.0823], ["H", "2i", 0.133, 0.195, 0.119], ["H", "2i", 0.162, 0.5239, 0.641], ["H", "2i", 0.219, 0.263, 0.9869], ["H", "2i", 0.2323, 0.0851, 0.4649], ["H", "2i", 0.301, 0.7394, 0.4525], ["H", "2i", 0.348, 0.841, 0.011], ["H", "2i", 0.355, 0.97, 0.906], ["H", "2i", 0.403, 0.157, 0.2508], ["H", "2i", 0.469, 0.349, 0.1755], ["O", "2i", 0.0453, 0.2071, 0.7804], ["O", "2i", 0.0815, 0.9757, 0.6843], ["O", "2i", 0.2764, 0.8986, 0.968], ["O", "2i", 0.4675, 0.8682, 0.2364], ["O", "2i", 0.4794, 0.3569, 0.8731], ["N", "2i", 0.0989, 0.1468, 0.6855], ["N", "2i", 0.1014, 0.2526, 0.0484], ["N", "2i", 0.3862, 0.2741, 0.2401]]}}, "values": {"formation_energy_eV_per_atom": -0.394, "energy_above_hull_meV_per_atom": 254, "cohesive_energy_eV_per_atom": 4.62, "band_gap_eV": 1.37, "gap_is_direct": false, "least_direct_gap_eV": 1.4, "density_g_per_cm3": 1.63, "volume_Å3_per_atom": 8.39, "magnetic_order": "none", "covalent_groups_of_non_metals_per_formula_unit": {"C2H10N2": 1, "C7H5N2O4": 2, "H2O": 2}, "dimensions_of_bonding": 0, "is_polar": false, "nearest_neighbours_Å": {"H–O": 0.98, "H–N": 1.01, "C–H": 1.08, "O–N": 1.23, "C–O": 1.26, "C–N": 1.36, "C–C": 1.38}, "neighbours": {"C1": "2 H at 1.09 Å (109° apart), 1 N at 1.48 Å and 1 C at 1.52 Å (N–C–C 109°)", "C2 and C6": "2 C at 1.38 to 1.42 Å and 1 N at 1.36 to 1.46 Å", "C3, C4 and C5": "1 H at 1.08 Å and 2 C at 1.38 to 1.41 Å (C–C–C 117 to 123°)", "C7": "3 C (1 at 1.40, 1 at 1.42 and 1 at 1.50 Å)", "C8": "2 O at 1.26 and 1.28 Å (123° apart) and 1 C at 1.50 Å", "H1": "1 N at 1.05 Å, facing 1 O at 1.71 Å (N–H···O 161°)", "H2, H3, H5, H7 and H8": "1 C at 1.08 to 1.09 Å", "H4": "1 N at 1.02 Å, facing 1 O at 2.17 Å (N–H···O 135°)", "H6, H11 and H12": "1 N at 1.01 to 1.04 Å, facing 1 O at 1.84 to 1.90 Å (N–H···O 131 to 174°)", "H9": "1 O at 0.98 Å, facing 1 O at 1.83 Å (O–H···O 170°)", "H10": "1 O at 0.99 Å, facing 1 O at 1.72 Å (O–H···O 177°)", "O1 and O2": "1 N at 1.23 Å", "O3": "2 H at 0.98 and 0.99 Å (108° apart)", "O4 and O5": "1 C at 1.26 to 1.28 Å", "N1": "2 O at 1.23 Å (123° apart) and 1 C at 1.46 Å", "N2": "3 H (1 at 1.02, 1 at 1.04 and 1 at 1.05 Å) and 1 C at 1.48 Å", "N3": "2 H at 1.01 Å (119° apart) and 1 C at 1.36 Å"}, "lowest_mixture_of_other_formulas": [{"formula": "(NH4)4(CO3)(HCO3)2·H2O", "space_group": "Fmm2", "share_of_atoms": 0.33, "formation_energy_eV_per_atom": -0.915, "structure_is_from": "the Materials Project"}, {"formula": "NH4CH2O2N", "space_group": "Ibam", "share_of_atoms": 0.295, "formation_energy_eV_per_atom": -0.731, "structure_is_from": "the Materials Project"}, {"formula": "C", "share_of_atoms": 0.223}, {"formula": "(NH4)2CO3·H2O", "space_group": "Pnma", "share_of_atoms": 0.152, "formation_energy_eV_per_atom": -0.855, "structure_is_from": "OQMD"}], "energy_above_that_mixture_meV_per_atom": 254}, "measured": ["Measured at an unlisted temperature: a = 6.647 Å, b = 7.075 Å, c = 11.232 Å, α = 76.69°, β = 77.66° and γ = 89.53° (Acta Crystallographica E, 2002; COD 2201391). The relaxed volume is 6.3% smaller. In the measured cell, the relaxed fractional coordinates put every atom but H within 0.13 Å of its measured place, and every H within 0.28 Å. A measured place of H is often rough, above all where it was found with X-rays, which hardly see H and put it too near the atom that it is bonded to."], "notes_on_the_results": {"notes": ["DFT reaches this structure both by itself and after a learned potential has taken the relaxation's first steps. No distortion of lower symmetry was looked for, except any that an order of spins or orbitals brings, so the crystal may be unstable against one.", "Its volume ends 6% smaller than in the measured structure from which it began. The calculation leaves out thermal and zero-point expansion.", "The strongest bonds, judged by their lengths, form separate C₇H₅O₄N₂, C₂H₁₀N₂ and H₂O groups, and the shortest contact between those is H–O at 1.71 Å. Between atoms other than H it is O–O at 2.71 Å.", "No moments survive from a start with parallel spins.", "The band gap is indirect, from the zone-boundary point k = (0, 0.5, 0) to the zone-boundary point k = (0.5, 0, 0.5). The least direct gap lies at the zone-boundary point k = (0, 0.5, 0). Here k is in the reciprocal axes of the conventional cell.", "In our tests on crystals of molecules, so narrow a gap in r²SCAN+rVV10 was typically 25 to 40% narrower than HSE06's, which may itself be too narrow."]}, "run_times": {"relaxation_and_ground_state": ["The learned potential PET-MAD, first guess at the structure, which DFT may not use (56 atoms): 39 s on 4 vCPUs (AMD EPYC).", "r²SCAN+rVV10 single point, 2 runs (56 atoms, 24 k-points, spin-polarised): 8 to 21 s each on 16 vCPUs.", "r²SCAN+rVV10 relaxation, 5 runs (56 atoms): from 6 s (24 k-points, 2 steps) to 48 s (24 k-points, 14 steps) on 16 vCPUs, summing to 2.2 min.", "r²SCAN+rVV10 single point with band energies, 3 runs (56 atoms, 24 k-points): from 13 s (bands at 15 k-points) to 55 s (bands at 111 k-points) on 16 vCPUs (Intel Xeon), summing to 86 s.", "Together these used 68 vCPU-minutes."]}}